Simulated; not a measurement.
{"formula": "ScGaGe2", "space_group": "P4/mmm", "property": "relaxed structure and formation energy", "method": {"name": "r²SCAN", "program": "dft", "known_error": "On alloys and other crystals with few anions or none in our tests, it missed measured formation enthalpies by 0.05 eV per atom and volumes by 1.5% on average. Its competing phases and elements may have used any of our builds. Put on one zero, their energies agreed within 0.13 meV per atom in nine of ten, but about one magnetic run in fifty ended in another state."}, "notes": ["A learned potential took the relaxation's first steps, and DFT finished it. No distortion of lower symmetry was looked for, except any that an order of spins or orbitals brings, so the crystal may be unstable against one.", "The hull is built from a list of measured and predicted phases of these elements, in the same method. Most of those were relaxed by a learned potential and then loosely by DFT, which in a few left the potential's cell as it was.", "In our tests the cohesive energies of 22 transition metals missed by 0.4 eV per atom on average, and a compound carries its elements' errors in proportion.", "The states at the Fermi level are averaged over about 0.1 eV.", "The formation energy is relative to hcp Sc (ferromagnetic in r²SCAN, unlike the real metal; the moments lower that metal by about 40 meV per Sc atom), α-Ga and diamond Ge.", "Our list of phases has no other structure of this formula, so none was compared."], "values": {"formation_energy_eV_per_atom": -0.338, "energy_above_hull_meV_per_atom": 131, "cohesive_energy_eV_per_atom": 3.99, "band_gap_eV": 0.0, "states_at_fermi_level_per_eV_per_atom": 0.38, "unenhanced_sommerfeld_coefficient_mJ_per_K2_per_mol_of_atoms": 0.89, "density_g_per_cm3": 6.1, "volume_Å3_per_atom": 17.7, "magnetic_order": "none", "dimensions_of_bonding": 3, "is_polar": false, "nearest_neighbours_Å": {"Ga–Ge": 2.9, "Sc–Ge": 2.9}, "neighbours": {"Sc": "8 Ge at 2.90 Å and 4 Ga at 2.98 Å [cuboctahedron]", "Ga": "8 Ge at 2.90 Å and 4 Sc at 2.98 Å [cuboctahedron]", "Ge": "4 Sc at 2.90 Å, 4 Ga at 2.90 Å and 4 Ge at 2.98 Å [cuboctahedron]"}, "shortest_distances_of_other_pairs_Å": {"Sc–Sc": 3.98, "Ga–Ga": 3.98}, "lowest_mixture_of_other_formulas": [{"formula": "ScGa3", "space_group": "Pm-3m", "share_of_atoms": 0.333, "formation_energy_eV_per_atom": -0.513, "structure_is_from": "the Materials Project"}, {"formula": "ScGe", "space_group": "Cmcm", "share_of_atoms": 0.333, "formation_energy_eV_per_atom": -0.895, "structure_is_from": "the Materials Project"}, {"formula": "Ge", "share_of_atoms": 0.333}], "energy_above_that_mixture_meV_per_atom": 131}, "structure": {"cell": {"a": 4.218, "c": 3.978}, "sites": [["Sc", "1a", 0, 0, 0], ["Ga", "1c", 0.5, 0.5, 0], ["Ge", "2e", 0, 0.5, 0.5]], "relaxed_in": "r²SCAN", "before_relaxation": {"source": "a calculated one from the Alexandria database", "space_group": "P4/mmm", "cell": {"a": 4.212, "c": 4.079}, "sites": [["Sc", "1a", 0, 0, 0], ["Ga", "1c", 0.5, 0.5, 0], ["Ge", "2e", 0, 0.5, 0.5]]}}, "notes_on_the_results": {"notes": ["No lower state came from starting with parallel or opposed spins."]}, "run_times": {"relaxation_and_ground_state": ["The learned potential PET-MAD, first guess at the structure, which DFT may not use (4 atoms): 10 s on 4 vCPUs (AMD EPYC).", "r²SCAN single point, 9 runs: from 6 s (4 atoms, 128 k-points, spin-polarised) to 16 s (8 atoms, 216 k-points, spin-polarised, light settings) on 4 vCPUs (Intel Xeon), summing to 1.7 min.", "r²SCAN relaxation (4 atoms, 588 k-points, 5 steps): 15 s on 4 vCPUs (Intel Xeon).", "r²SCAN relaxation (4 atoms, 2,904 k-points, 5 steps): 16 s on 16 vCPUs (Intel Xeon).", "r²SCAN single point with band energies (4 atoms, 600 k-points, bands at 283 k-points): 12 s on 4 vCPUs (Intel Xeon).", "Together these used 13 vCPU-minutes."]}}